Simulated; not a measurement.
{"material": "amorphous SiO₂/largely crystalline HfO₂ with an oxide layer of 75% La and 25% Ac", "family": "dipole layers between amorphous silica and largely crystalline hafnia", "design": {"dopant": "Ac", "codopant": "La", "share": 75}, "added_cations_1e14_per_cm2": {"Ac": 1.81, "La": 5.44}, "method": "Learned potentials made this structure. NEP89 quenched the two films, and PET-MAD relaxed them, and then, with every mass set to 25 u, melted the middle of the stack at 5000 K, held it at 3200 K for 4.5 ps, cooled it to 1400 K in 9 ps and then to 100 K, and relaxed it. r²SCAN at 500 eV (PAW, Γ point, dipole correction) then relaxed it for up to 12 steps, towards 0.12 eV/Å. Atoms tagged 0 stayed where the potentials put them, and those tagged 2 moved as one body. The undoped stacks' and crystalline oxides' values were calculated beforehand in the DFT code, with the same PAW files. A threshold shift is the vacuum step of a blank, which is the same stack with a layer of HfO₂, less this stack's.", "check_against_measurements": "This method missed its check: for six elements, differences between mean shifts were 0.32 V off, where 0.25 was allowed and predicting no change gives 0.44. That supports a large change's direction, and not its size. The other quantities are unchecked. No measured shift was compared for Ac.", "limits": "There is no silicon channel, gate metal or fixed charge, and the layer was put at the interface by hand. The potentials have no explicit long-range electrostatics. PET-MAD's energies favour large dipoles more than r²SCAN's do, so it probably exaggerates differences between layers. The slab's free faces can set its gap. The melt's height is fixed by an assumed volume for each oxide, which the added thickness mostly repeats.", "note": "This is one small glass. Its step scatters from glass to glass by 0.6 to 1.2 V, depending on the layer, so only the mean of many is a prediction. A state's shares are as the DFT code divides it among the atoms, and another division would give other shares.", "zero_of_the_shifts": "The blank only adds HfO₂ to HfO₂, which should shift nothing, yet its vacuum step lies 0.26 ± 0.05 V from that of the stack with no layer, for an unknown cause. So the zero of these shifts is unsure by about that much, and those from the blank were mostly more negative than the measured ones.", "threshold_shift_of_all_cells_V": {"mean": -0.598, "standard_error": 0.068, "cells": 128, "mean_from_the_stack_with_no_layer": -0.333}, "r2SCAN": {"vacuum_step_hafnia_less_silica_eV": -0.546, "slab_gap_eV": 4.103, "highest_filled_state_shares": {"Si": 0.0, "O": 0.94, "Hf": 0.05, "La": 0.0, "Ac": 0.0}, "lowest_empty_state_shares": {"Si": 0.02, "O": 0.27, "Hf": 0.04, "La": 0.66, "Ac": 0.01}, "threshold_shift_V": -0.858, "largest_force_left_eV_per_angstrom": 0.101, "dopants": {"Ac": {"effective_coordination_number": 5.49, "oxygen_bond_angstrom": 2.497, "share_of_its_oxygens_on_Si": 0.25, "share_of_its_oxygens_on_Hf": 0.58}, "La": {"effective_coordination_number": 5.04, "oxygen_bond_angstrom": 2.392, "share_of_its_oxygens_on_Si": 0.35, "share_of_its_oxygens_on_Hf": 0.58}}, "Si_O_Si_bridges": 44, "oxygens_on_one_Si": 8, "O_O_bonds": 0}, "structure_from_the_learned_potentials": {"cell_angstrom": [10.5, 10.5, 29.0], "elements": "Si O Si O O Si Si O Si O O O O Si O Si O O O O Si O Si O O Si Si Si O O O O Si O O Si O O O Si O O O Si O Si O O O O O O O Si Si O O O O O O O Si Si Si O Si O O Si O O O Hf O O O Hf Hf O Hf O O O O O O O O O O Hf O O O Hf O O O Hf O O O O O Hf O O O Hf O Hf O Hf Hf O Hf O O O O O Hf Hf O Hf Hf O O O Hf O Hf Hf O O Hf O O O Hf O Hf Hf O O La Ac La La O O Ac O O La La O O O La O O O", "tags": "00001100011011111111101000011110101011010100110101001100111000000000110012211121221212212221111111212211222122122122121112221111221221122122211111111111111111111111", "positions_angstrom": [[4.75, 7.036, 8.476], [2.42, 5.132, 5.73], [0.911, 1.338, 5.995], [9.968, 1.146, 5.226], [7.484, 3.851, 12.354], [7.312, 5.619, 9.125], [4.015, 5.354, 6.107], [6.361, 6.863, 8.686], [9.177, 10.267, 5.659], [10.106, 7.475, 9.449], [3.379, 10.381, 13.501], [8.077, 5.046, 7.828], [4.93, 3.385, 11.496], [3.986, 0.361, 12.119], [6.448, 4.472, 9.867], [0.656, 8.1, 12.42], [2.847, 3.954, 10.137], [0.717, 7.991, 14.028], [4.49, 1.625, 9.374], [1.91, 8.873, 9.425], [1.736, 4.762, 9.206], [4.184, 5.686, 7.716], [3.025, 8.434, 10.525], [8.884, 2.545, 7.94], [4.571, 6.675, 5.319], [6.017, 2.934, 6.082], [1.333, 4.062, 6.323], [6.843, 0.0, 11.179], [2.202, 7.756, 11.803], [5.659, 5.743, 12.154], [3.856, 9.688, 10.99], [9.097, 10.41, 7.299], [8.397, 4.333, 13.658], [2.568, 8.235, 5.338], [3.13, 1.649, 11.549], [8.727, 3.839, 6.967], [10.489, 9.425, 11.766], [6.841, 0.707, 9.681], [7.56, 3.459, 5.878], [9.922, 6.208, 10.459], [10.188, 4.301, 6.33], [6.784, 8.917, 11.281], [1.618, 2.688, 5.489], [0.97, 7.788, 8.691], [1.844, 6.358, 8.8], [9.856, 0.431, 11.361], [4.386, 8.223, 7.415], [0.18, 1.519, 12.14], [6.209, 0.022, 7.334], [9.813, 0.666, 9.728], [0.701, 8.116, 7.157], [10.209, 9.089, 5.138], [0.31, 4.881, 10.051], [3.861, 2.645, 10.485], [6.171, 10.5, 5.704], [0.667, 1.459, 7.594], [8.337, 5.973, 10.35], [5.624, 0.664, 12.102], [4.065, 7.328, 9.924], [5.818, 1.536, 5.243], [7.659, 10.104, 5.129], [1.819, 3.884, 7.845], [4.148, 8.184, 5.793], [5.887, 1.155, 8.444], [1.2, 8.951, 5.852], [4.926, 4.071, 5.69], [9.696, 1.158, 8.185], [5.078, 9.391, 5.203], [10.303, 6.768, 11.932], [6.214, 4.374, 11.475], [1.77, 10.483, 5.864], [5.759, 2.565, 7.653], [6.762, 9.456, 18.13], [4.209, 2.569, 23.447], [0.208, 9.573, 21.859], [3.775, 5.761, 18.53], [8.191, 5.921, 14.01], [2.465, 0.934, 18.108], [6.875, 7.819, 22.344], [9.817, 0.739, 15.021], [4.211, 6.068, 23.446], [3.066, 0.82, 23.869], [1.324, 7.773, 20.237], [5.508, 7.818, 23.817], [1.005, 2.415, 18.125], [0.211, 6.071, 21.858], [5.459, 9.572, 21.86], [5.596, 4.452, 16.111], [0.256, 4.319, 23.814], [7.985, 2.569, 22.055], [7.987, 6.07, 22.054], [2.653, 7.672, 18.618], [6.691, 7.784, 20.163], [1.49, 0.806, 20.104], [3.201, 3.552, 13.983], [5.454, 6.171, 19.74], [3.379, 2.79, 17.497], [6.634, 0.666, 20.172], [8.315, 4.32, 23.866], [10.427, 6.188, 19.717], [5.456, 2.571, 21.86], [3.067, 7.82, 23.868], [4.132, 7.974, 19.879], [5.168, 1.557, 15.191], [0.206, 2.568, 21.856], [9.46, 2.568, 23.443], [3.064, 4.32, 23.871], [2.183, 0.569, 16.167], [5.506, 4.318, 23.816], [9.463, 9.568, 23.447], [7.269, 1.683, 17.052], [9.46, 6.068, 23.444], [0.259, 0.82, 23.816], [4.204, 3.146, 15.692], [1.624, 4.32, 22.343], [2.737, 9.57, 22.056], [1.877, 4.307, 17.696], [5.459, 6.069, 21.859], [9.329, 9.834, 18.009], [6.537, 4.575, 19.959], [9.347, 7.955, 19.749], [8.317, 0.821, 23.871], [4.211, 9.57, 23.445], [6.874, 0.82, 22.345], [6.291, 6.587, 17.779], [0.087, 9.584, 19.743], [8.062, 7.821, 18.147], [6.619, 9.445, 14.615], [2.734, 2.57, 22.058], [2.738, 6.068, 22.057], [7.939, 0.753, 18.643], [5.507, 0.821, 23.818], [1.623, 0.819, 22.342], [4.63, 6.234, 16.494], [4.159, 10.476, 18.484], [7.986, 9.57, 22.063], [1.626, 7.82, 22.342], [9.045, 7.694, 16.41], [8.317, 7.817, 23.87], [0.258, 7.821, 23.815], [6.873, 4.32, 22.342], [9.424, 0.666, 20.153], [5.471, 9.552, 19.71], [10.478, 2.401, 19.821], [0.948, 4.344, 19.918], [3.494, 7.925, 16.828], [7.479, 4.057, 17.622], [0.947, 2.298, 14.16], [10.236, 6.024, 15.308], [3.6, 5.578, 13.111], [4.783, 6.927, 14.568], [10.018, 4.202, 13.521], [4.456, 9.811, 15.55], [8.92, 5.804, 18.476], [3.022, 5.092, 16.089], [6.854, 7.69, 13.226], [7.502, 1.173, 14.725], [8.273, 0.476, 11.877], [1.5, 9.44, 18.215], [8.76, 2.729, 18.945], [0.193, 9.54, 16.036], [0.568, 4.154, 16.253], [1.153, 6.304, 18.061], [7.996, 3.48, 14.967]]}, "structure_after_r2SCAN": {"cell_angstrom": [10.5, 10.5, 29.0], "elements": "Si O Si O O Si Si O Si O O O O Si O Si O O O O Si O Si O O Si Si Si O O O O Si O O Si O O O Si O O O Si O Si O O O O O O O Si Si O O O O O O O Si Si Si O Si O O Si O O O Hf O O O Hf Hf O Hf O O O O O O O O O O Hf O O O Hf O O O Hf O O O O O Hf O O O Hf O Hf O Hf Hf O Hf O O O O O Hf Hf O Hf Hf O O O Hf O Hf Hf O O Hf O O O Hf O Hf Hf O O La Ac La La O O Ac O O La La O O O La O O O", "tags": "00001100011011111111101000011110101011010100110101001100111000000000110012211121221212212221111111212211222122122122121112221111221221122122211111111111111111111111", "positions_angstrom": [[4.75, 7.036, 8.476], [2.42, 5.132, 5.73], [0.911, 1.338, 5.995], [9.968, 1.146, 5.226], [7.354, 3.84, 12.357], [7.311, 5.619, 9.126], [4.015, 5.354, 6.107], [6.361, 6.863, 8.686], [9.177, 10.267, 5.659], [10.091, 7.466, 9.408], [3.513, 10.138, 13.345], [8.077, 5.046, 7.828], [4.931, 3.307, 11.417], [4.052, 0.306, 12.03], [6.441, 4.465, 9.829], [0.658, 8.178, 12.345], [2.823, 3.918, 10.121], [0.698, 8.074, 13.943], [4.468, 1.576, 9.326], [1.914, 8.91, 9.354], [1.722, 4.751, 9.209], [4.184, 5.686, 7.716], [3.043, 8.495, 10.442], [8.884, 2.545, 7.94], [4.571, 6.675, 5.319], [6.017, 2.934, 6.082], [1.333, 4.062, 6.323], [6.9, 0.028, 11.077], [2.2, 7.874, 11.726], [5.55, 5.761, 12.03], [3.96, 9.716, 10.802], [9.097, 10.41, 7.299], [8.317, 4.518, 13.53], [2.568, 8.235, 5.338], [3.143, 1.575, 11.518], [8.727, 3.839, 6.967], [10.483, 9.498, 11.724], [6.912, 0.795, 9.626], [7.56, 3.459, 5.878], [9.915, 6.213, 10.442], [10.188, 4.301, 6.33], [6.86, 8.95, 11.102], [1.618, 2.688, 5.489], [0.97, 7.788, 8.691], [1.839, 6.354, 8.809], [9.865, 0.492, 11.31], [4.386, 8.223, 7.415], [0.19, 1.641, 11.964], [6.209, 0.022, 7.334], [9.801, 0.619, 9.684], [0.701, 8.116, 7.157], [10.209, 9.089, 5.138], [0.292, 4.878, 10.034], [3.832, 2.593, 10.457], [6.171, 10.5, 5.704], [0.667, 1.459, 7.594], [8.334, 5.968, 10.35], [5.68, 0.673, 11.995], [4.033, 7.313, 9.904], [5.818, 1.536, 5.243], [7.659, 10.104, 5.129], [1.819, 3.884, 7.845], [4.148, 8.184, 5.793], [5.887, 1.155, 8.444], [1.2, 8.951, 5.852], [4.926, 4.071, 5.69], [9.696, 1.158, 8.185], [5.078, 9.391, 5.203], [10.362, 6.822, 11.871], [6.123, 4.38, 11.424], [1.77, 10.483, 5.864], [5.759, 2.565, 7.653], [6.447, 9.564, 17.749], [3.893, 2.717, 23.084], [-0.108, 9.721, 21.495], [3.486, 5.866, 18.236], [8.05, 6.093, 13.811], [2.216, 1.094, 17.783], [6.559, 7.967, 21.981], [9.545, 0.899, 14.739], [3.895, 6.216, 23.083], [2.75, 0.968, 23.506], [1.033, 7.917, 19.882], [5.192, 7.966, 23.453], [0.824, 2.591, 17.842], [-0.105, 6.219, 21.495], [5.143, 9.72, 21.497], [5.387, 4.625, 15.678], [-0.06, 4.467, 23.45], [7.669, 2.717, 21.692], [7.671, 6.218, 21.69], [2.387, 7.838, 18.281], [6.413, 7.927, 19.819], [1.19, 0.94, 19.768], [2.981, 3.744, 13.673], [5.189, 6.299, 19.398], [3.207, 2.936, 17.176], [6.357, 0.798, 19.805], [7.999, 4.468, 23.503], [10.166, 6.33, 19.342], [5.14, 2.719, 21.497], [2.751, 7.968, 23.505], [3.863, 8.104, 19.541], [4.96, 1.78, 14.713], [-0.11, 2.716, 21.492], [9.144, 2.716, 23.08], [2.748, 4.468, 23.508], [1.968, 0.751, 15.858], [5.19, 4.466, 23.453], [9.147, 9.717, 23.084], [6.894, 1.805, 16.703], [9.144, 6.216, 23.08], [-0.057, 0.969, 23.452], [3.998, 3.306, 15.348], [1.308, 4.468, 21.979], [2.421, 9.718, 21.693], [1.754, 4.46, 17.454], [5.143, 6.217, 21.496], [9.031, 9.965, 17.674], [6.271, 4.719, 19.658], [9.07, 8.078, 19.386], [8.001, 0.97, 23.508], [3.895, 9.718, 23.082], [6.558, 0.968, 21.982], [6.05, 6.702, 17.46], [-0.212, 9.733, 19.386], [7.811, 7.964, 17.779], [6.63, 9.68, 14.432], [2.418, 2.718, 21.694], [2.422, 6.217, 21.693], [7.646, 0.898, 18.262], [5.191, 0.969, 23.454], [1.307, 0.967, 21.978], [4.414, 6.401, 16.176], [3.905, 10.633, 18.174], [7.67, 9.718, 21.699], [1.31, 7.968, 21.979], [8.811, 7.862, 16.075], [8.001, 7.965, 23.507], [-0.058, 7.969, 23.451], [6.557, 4.468, 21.979], [9.134, 0.821, 19.793], [5.204, 9.68, 19.37], [10.205, 2.541, 19.465], [0.707, 4.506, 19.602], [3.315, 8.088, 16.559], [7.223, 4.186, 17.24], [0.735, 2.517, 14.046], [10.118, 6.171, 15.185], [3.424, 5.773, 12.912], [4.658, 7.159, 14.336], [9.909, 4.428, 13.26], [4.49, 10.024, 15.532], [8.699, 5.941, 18.05], [2.827, 5.282, 15.758], [6.691, 7.841, 13.125], [7.301, 1.432, 14.277], [8.284, 0.54, 11.824], [1.237, 9.599, 17.881], [8.522, 2.842, 18.521], [-0.04, 9.722, 15.709], [0.468, 4.276, 16.0], [0.912, 6.461, 17.694], [8.057, 3.715, 14.912]]}, "run_times": ["melt and quench of 2 cells with the learned potential PET-MAD, 64 runs (164 atoms): 1,995 to 6,386 s each on 4 vCPUs (AMD EPYC, Intel Xeon).", "r²SCAN relaxation, 128 runs (164 atoms): 280 to 3,078 s each on 16 vCPUs (AMD EPYC, Intel Xeon).", "HSE06 single point, 4 runs (164 atoms): 790 to 1,304 s each on 16 vCPUs (AMD EPYC, Intel Xeon)."]}